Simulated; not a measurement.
{"material": "amorphous Al₆₇B₁₇Ge₁₆ oxide", "family": "silicate glasses and oxynitrides", "design": {"base": "Al", "second": "Ge", "second_percent": 16, "third": "B", "third_percent": 17, "fourth": null, "fourth_percent": 0, "nitrogen": 0}, "nominal_atomic_percent": {"Al": 25.97, "B": 6.59, "Ge": 6.2, "O": 61.24}, "method": "One cell of this glass, which learned potentials quenched from the melt and DFT then relaxed. One cell's values scatter about the glass's. Springs kept the hot anions from pairing. So fast a quench leaves more disorder than a real glass has, and the composition may really crystallise or unmix. VASP then calculated the cells in r²SCAN+rVV10 at one k-point, without spin. A cell counts as relaxed if no force is over 0.15 eV/Å. A learned potential proposes how the ions follow a strain or a field, and directions in which it slides are pinned. That can leave one cell's modulus a fifth too high. The moduli are Voigt's averages, an upper bound. Neighbours are counted within 1.32 times the cation's usual distance to its three nearest anions, and their means are over the cations. The mean bond length averages each kind of bond's median. The formation energy is from the elements' crystals and molecules, whose runs had their own cutoff and k-meshes, with no correction. The electrons' responses are plain r²SCAN's. The spectrum is of independent electrons on a finer mesh, with the empty bands raised by HSE06's shift. Tauc's line is fitted where α is 30,000 to 200,000 per cm, and no gap is given where it ends well below the cells' lowest transitions. The index is at 633 nm, from ε∞ in a finite field, with that spectrum's dispersion.", "check_against_measurements": {"summary": "Against measurements on dense films and bulk glasses of oxides and oxynitrides, this method's mean error, and its root-mean-square error in a change, were: density 1% low and 5% (45 cases); Young's modulus 18% low and 21% (29 cases); index 1% high and 3% (34 cases); dielectric constant κ 3% low and 37% (76 cases); Tauc gap 13% low and 23% (31 cases, and 1 with no value). Over amorphous materials of all sorts, they were 1% high and 2% for 50 bond lengths, and 1% high and 13% for 53 coordination numbers. No formation energy or thermal conductivity was compared.", "properties": {"density": {"bar": "met", "least_change_taken_as_resolved": "12%"}, "Young's modulus": {"bar": "missed, with an error in a change of 21% (23% among films), against a bar of 11% and 64% for predicting no change", "least_change_taken_as_resolved": "26%"}, "refractive index": {"bar": "missed, with an error in a change of 4.1% among films, against a bar of 3.5% and 19% for predicting no change", "least_change_taken_as_resolved": "7%"}, "dielectric constant κ": {"bar": "missed, with an error in a change of 37% (45% among films), against a bar of 15% and 90% for predicting no change", "least_change_taken_as_resolved": "45%"}, "Tauc gap": {"bar": "missed, with an error in a change of 23%, against a bar of 9% and 39% for predicting no change", "least_change_taken_as_resolved": "26%"}, "mean bond length": {"bar": "missed, with an error in a change of 2.7% among films, against a bar of 2% and 22% for predicting no change", "least_change_taken_as_resolved": "4%"}, "mean coordination number": {"bar": "missed, with an error in a change of 13% (15% among films), against a bar of 10% and 69% for predicting no change", "least_change_taken_as_resolved": "17%"}}}, "atoms_in_the_cell": {"Al": 27, "B": 7, "Ge": 6, "O": 63}, "density_g_per_cm3": 3.359, "youngs_modulus_gpa": 121.735, "mean_coordination": 4.45, "mean_bond_length_angstrom": 1.767, "formation_energy_ev_per_atom": -2.833, "static_dielectric_constant": 8.736, "refractive_index": 1.686, "tauc_gap_ev": 5.253, "bulk_modulus_gpa": 104.062, "shear_modulus_gpa": 46.641, "electronic_dielectric_constant": 2.798, "hse06_gap_between_levels_at_gamma_ev": 5.024, "failures": [], "structure_from_the_learned_potential": {"cubic_cell_side_angstrom": 10.366, "positions_angstrom": {"Al": [[10.056, 3.045, 8.06], [5.905, 3.758, 2.623], [0.067, 5.86, 8.306], [8.821, 2.275, 0.526], [6.878, 7.233, 9.22], [3.604, 6.576, 3.033], [3.124, 8.703, 6.2], [6.183, 9.826, 9.774], [3.692, 4.324, 1.355], [10.329, 4.86, 5.434], [9.569, 0.531, 4.058], [4.768, 9.076, 3.658], [4.43, 1.055, 5.113], [6.927, 9.987, 6.8], [3.713, 4.034, 4.75], [9.75, 0.455, 7.275], [2.121, 6.602, 0.001], [9.091, 7.443, 3.833], [7.524, 5.077, 7.293], [1.264, 1.932, 5.41], [5.494, 7.147, 5.754], [2.486, 0.803, 7.816], [1.653, 3.104, 10.003], [6.92, 2.181, 8.368], [3.72, 7.99, 8.639], [2.454, 5.113, 7.489], [8.577, 3.341, 3.025]], "B": [[10.208, 9.541, 1.67], [7.465, 5.48, 4.893], [8.852, 8.055, 7.662], [1.366, 7.094, 4.718], [8.63, 9.77, 10.363], [4.03, 2.837, 9.269], [7.231, 8.947, 4.45]], "Ge": [[2.562, 9.262, 1.332], [9.352, 6.156, 1.007], [6.885, 2.592, 5.276], [4.408, 1.087, 1.703], [0.939, 2.997, 2.885], [7.04, 4.705, 0.028]], "O": [[6.357, 0.357, 8.277], [8.671, 1.762, 7.774], [7.212, 2.702, 2.057], [5.437, 0.163, 0.736], [7.86, 6.407, 0.078], [4.523, 2.785, 1.852], [2.212, 3.254, 4.274], [2.807, 0.605, 1.117], [6.434, 5.434, 8.811], [5.726, 4.874, 1.176], [8.2, 0.675, 0.025], [3.512, 3.921, 9.979], [1.734, 8.224, 5.36], [9.58, 7.34, 2.176], [9.109, 4.686, 8.2], [0.972, 5.707, 6.734], [5.243, 2.614, 8.865], [0.024, 6.704, 4.713], [6.396, 5.683, 5.911], [5.065, 2.752, 4.707], [4.427, 0.525, 3.344], [7.118, 4.167, 4.085], [2.883, 1.388, 6.142], [0.388, 6.148, 10.229], [4.246, 7.51, 6.93], [7.595, 3.131, 9.802], [7.666, 8.859, 9.924], [6.5, 9.208, 3.389], [9.38, 10.188, 2.471], [3.688, 8.412, 2.376], [8.35, 1.97, 4.395], [10.134, 4.142, 3.73], [3.603, 4.582, 6.365], [8.634, 4.606, 1.411], [2.627, 8.315, 10.222], [6.908, 3.318, 6.895], [9.773, 2.422, 2.016], [2.93, 1.957, 9.093], [10.354, 0.493, 5.664], [8.617, 9.426, 7.332], [4.21, 9.661, 5.286], [0.304, 3.195, 6.287], [2.783, 6.407, 8.737], [9.887, 9.345, 0.33], [6.268, 0.915, 5.742], [10.288, 2.655, 9.868], [8.61, 9.053, 4.529], [5.37, 8.234, 9.307], [3.037, 6.002, 1.352], [7.724, 7.253, 7.665], [2.201, 6.286, 4.02], [2.997, 9.477, 7.819], [10.024, 7.595, 8.054], [7.642, 6.524, 4.008], [8.578, 5.101, 5.754], [4.312, 4.823, 3.213], [6.602, 8.613, 5.717], [0.805, 1.037, 8.031], [1.067, 9.078, 2.133], [1.908, 3.485, 1.448], [4.737, 7.319, 4.203], [0.831, 1.42, 3.72], [1.323, 4.2, 8.602]]}}, "structure_relaxed_by_dft": {"cubic_cell_side_angstrom": 10.358, "positions_angstrom": {"Al": [[10.042, 3.041, 8.049], [5.9, 3.76, 2.624], [0.079, 5.845, 8.302], [8.811, 2.26, 0.521], [6.873, 7.224, 9.21], [3.609, 6.578, 3.03], [3.117, 8.712, 6.206], [6.195, 9.823, 9.78], [3.693, 4.331, 1.351], [10.324, 4.852, 5.427], [9.554, 0.525, 4.054], [4.761, 9.071, 3.662], [4.427, 1.058, 5.114], [6.923, 9.979, 6.797], [3.711, 4.036, 4.743], [9.743, 0.447, 7.269], [2.119, 6.605, 0.007], [9.087, 7.448, 3.836], [7.518, 5.084, 7.287], [1.26, 1.926, 5.398], [5.484, 7.138, 5.76], [2.478, 0.805, 7.823], [1.648, 3.108, 9.994], [6.918, 2.18, 8.354], [3.719, 7.991, 8.642], [2.465, 5.12, 7.482], [8.572, 3.34, 3.01]], "B": [[10.201, 9.515, 1.672], [7.461, 5.479, 4.886], [8.853, 8.037, 7.649], [1.368, 7.089, 4.719], [8.633, 9.75, 10.355], [4.034, 2.844, 9.259], [7.22, 8.942, 4.444]], "Ge": [[2.561, 9.266, 1.336], [9.345, 6.15, 1.019], [6.881, 2.594, 5.265], [4.4, 1.096, 1.709], [0.942, 2.984, 2.874], [7.034, 4.696, 0.023]], "O": [[6.357, 0.353, 8.276], [8.662, 1.753, 7.765], [7.197, 2.693, 2.05], [5.402, 0.144, 0.735], [7.876, 6.387, 0.052], [4.519, 2.794, 1.847], [2.219, 3.24, 4.266], [2.785, 0.626, 1.131], [6.419, 5.427, 8.798], [5.723, 4.877, 1.177], [8.182, 0.659, 0.031], [3.522, 3.932, 9.967], [1.733, 8.223, 5.362], [9.549, 7.363, 2.168], [9.102, 4.682, 8.191], [0.975, 5.696, 6.717], [5.247, 2.614, 8.85], [0.023, 6.696, 4.701], [6.387, 5.675, 5.903], [5.061, 2.753, 4.699], [4.423, 0.528, 3.347], [7.115, 4.165, 4.074], [2.876, 1.382, 6.144], [0.391, 6.137, 10.23], [4.235, 7.511, 6.93], [7.593, 3.119, 9.791], [7.668, 8.833, 9.918], [6.491, 9.203, 3.382], [9.372, 10.174, 2.466], [3.687, 8.411, 2.383], [8.348, 1.967, 4.381], [10.129, 4.136, 3.725], [3.611, 4.588, 6.357], [8.61, 4.608, 1.439], [2.632, 8.315, 10.216], [6.911, 3.321, 6.891], [9.764, 2.42, 2.002], [2.929, 1.962, 9.09], [10.344, 0.493, 5.658], [8.61, 9.413, 7.33], [4.206, 9.657, 5.285], [0.3, 3.188, 6.279], [2.772, 6.412, 8.731], [9.899, 9.335, 0.319], [6.265, 0.916, 5.744], [10.272, 2.662, 9.855], [8.603, 9.056, 4.529], [5.371, 8.229, 9.306], [3.04, 6.009, 1.356], [7.722, 7.228, 7.652], [2.206, 6.28, 4.018], [3.002, 9.48, 7.828], [10.026, 7.575, 8.044], [7.638, 6.531, 4.005], [8.575, 5.097, 5.749], [4.312, 4.82, 3.209], [6.587, 8.607, 5.717], [0.798, 1.029, 8.039], [1.068, 9.05, 2.143], [1.912, 3.491, 1.437], [4.74, 7.314, 4.204], [0.829, 1.404, 3.711], [1.324, 4.206, 8.592]]}}, "run_times": ["melt and quench on the learned potential PET-MAD-S 1.6 (with VASP's single points, to correct its pressure), 6 runs (98 to 103 atoms): 6,114 to 6,557 s each on 4 vCPUs (AMD EPYC).", "r²SCAN+rVV10 relaxation in VASP, 6 runs (98 to 103 atoms): 324 to 2,137 s each on 16 vCPUs (AMD EPYC, Intel Xeon).", "r²SCAN response to a field in VASP, 4 runs (98 to 103 atoms): 1,024 to 1,337 s each on 16 vCPUs (AMD EPYC).", "r²SCAN+rVV10 force constants in VASP, 4 runs (98 to 103 atoms): 734 to 1,047 s each on 16 vCPUs (AMD EPYC, Intel Xeon).", "r²SCAN+rVV10 elastic constants in VASP, 6 runs (98 to 103 atoms): 1,377 to 1,856 s each on 16 vCPUs (AMD EPYC, Intel Xeon).", "HSE06 levels in VASP, 4 runs (98 to 103 atoms): 155 to 209 s each on 16 vCPUs (AMD EPYC).", "r²SCAN optical spectrum in VASP, 4 runs (98 to 103 atoms): 338 to 649 s each on 16 vCPUs (AMD EPYC, Intel Xeon)."]}